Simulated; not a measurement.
{"formula": "La2Ti2O7", "space_group": "P2_1", "property": "the electronic and static permittivities, Born charges and optical vibrations at Γ", "method": {"name": "the dielectric response, starting from the crystal as relaxed in HSEsol", "program": "our DFT code", "run_in": "HSEsol", "by_quantity": ["birefringence: HSEsol, of the electrons alone, at long wavelengths; in size", "refractive index: HSEsol, of the electrons alone, at long wavelengths"], "in_general": "Perturbation theory gives the electronic permittivity and, except in most magnets, the Born charges. Where it can't take the ground state's functional, another stands in. Harmonic vibrations give the ions' part. Against measurements, r²SCAN's electronic permittivity was typically 5% off (HSE06's 2%), at worst 31% high or 66% low, and the top frequency 3%. Across 120 crystals, r²SCAN's static permittivity was typically 4% off below 20, and 21% above. Our DFT code gives the electrons' response and force constants. A repeat uses VASP. Our own scripts take slopes where runs give only forces or Berry phases, impose symmetry and sum rules, find the modes, and apply Gonze and Lee's formulas.", "caveats": ["Our DFT code calculated the response to a field and the vibrations at Γ by perturbation theory in HSEsol, for the relaxed crystal. The force constants come from a coarser k-mesh than usual, and are corrected by the change that r²SCAN shows between the two. The field's k-mesh was a little too coarse. So the response is corrected by two thirds of the change that r²SCAN shows from that mesh to a converged one, since HSE06's electronic permittivity changed by about that share in our tests.", "Those differ slightly, which adds to the error of any difference between the runs, and can by itself fail a check."]}, "structure": {"cell": {"a": 7.706, "b": 5.492, "c": 12.951, "beta": 98.57}, "sites": [["La", "2a", 0.1472, 0, 0.0802], ["La", "2a", 0.2265, 0.5857, 0.4022], ["La", "2a", 0.2791, 0.0917, 0.6145], ["La", "2a", 0.3505, 0.5485, 0.8882], ["Ti", "2a", 0.0313, 0.5806, 0.618], ["Ti", "2a", 0.0772, 0.0547, 0.8217], ["Ti", "2a", 0.4172, 0.55, 0.1747], ["Ti", "2a", 0.4728, 0.0819, 0.3802], ["O", "2a", 0.0323, 0.3244, 0.516], ["O", "2a", 0.0295, 0.8883, 0.6864], ["O", "2a", 0.0861, 0.7937, 0.908], ["O", "2a", 0.1028, 0.3766, 0.7244], ["O", "2a", 0.1227, 0.2742, 0.9292], ["O", "2a", 0.1742, 0.6319, 0.1959], ["O", "2a", 0.2237, 0.0449, 0.3938], ["O", "2a", 0.2731, 0.6536, 0.5929], ["O", "2a", 0.3272, 0.0139, 0.8077], ["O", "2a", 0.3826, 0.2776, 0.1036], ["O", "2a", 0.4047, 0.7633, 0.0616], ["O", "2a", 0.438, 0.3939, 0.3155], ["O", "2a", 0.4765, 0.3233, 0.5183], ["O", "2a", 0.4906, 0.8842, 0.272]], "relaxed_in": "HSEsol", "starting_structure": "a measured one from the Crystallography Open Database"}, "values": {"electronic_permittivity": 4.81, "static_permittivity": 50.6, "refractive_index": 2.193, "birefringence": 0.088, "lowest_optical_vibration_at_Γ_in_cm⁻¹": 40, "highest_vibration_at_Γ_without_the_longitudinal_shift_in_cm⁻¹": 827, "highest_vibration_at_Γ_with_the_longitudinal_shift_in_cm⁻¹": 854}, "notes_on_the_results": {"notes": ["Our DFT code calculated the response to a field and the vibrations at Γ by perturbation theory in HSEsol, for the relaxed crystal. The force constants come from a coarser k-mesh than usual, and are corrected by the change that r²SCAN shows between the two. The field's k-mesh was a little too coarse. So the response is corrected by two thirds of the change that r²SCAN shows from that mesh to a converged one, since HSE06's electronic permittivity changed by about that share in our tests. Uncorrected, its mean is 4.77.", "Electronic permittivity ε∞, with the ions held: 4.94 along b, and from 4.56 to 4.92 in the plane of a and c, with a mean of 4.81. Well below the gap and above the vibrations, the mean gives a refractive index of 2.193, and the birefringence is 0.088.", "Born charges in e, as means over directions, with their range over an element's sites: La +4.06 to +4.43, Ti +5.45 to +5.59, O −3.00 to −2.59.", "Static permittivity, with the ions free and the cell held: 47.9 along b, and from 39.5 to 64.4 in the plane of a and c, with a mean of 50.6. Of the 45.8 that the ions add to the mean, 7.30 comes from the vibration at 202 cm⁻¹ (kinetic energy 55% Ti and 39% O), 4.75 from that at 40 cm⁻¹ (73% La, 17% O and 10% Ti) and 4.12 from that at 52 cm⁻¹ (76% La and 15% O). The polar vibrations' mean frequency, weighted by what each adds and taken over inverse squares, is 86 cm⁻¹.", "Optical vibrations at Γ, without the longitudinal shift, run from 40 to 827 cm⁻¹, and number 129. The lowest one's kinetic energy is 73% La, 17% O and 10% Ti, and the highest one's 89% O and 11% Ti. With the field that a long polar wave brings, the highest frequency in any direction is 854 cm⁻¹, and that vibration's kinetic energy is 80% O and 19% Ti."]}, "run_times": {"this_calculation": ["Our DFT code, HSEsol DFPT Γ-point phonons with their ground state (44 atoms, 9 k-points): 2.5 h on 32 vCPUs (AMD EPYC).", "Our DFT code, r²SCAN DFPT Γ-point phonons with their ground state, 2 runs (44 atoms): 5.6 min (18 k-points) and 8.3 min (9 k-points) on 16 vCPUs (Intel Xeon).", "Our DFT code, HSEsol single point (44 atoms, 6 k-points): 3.8 min on 16 vCPUs (AMD EPYC).", "Our DFT code, HSEsol DFPT permittivity and Born charges with their ground state (44 atoms, 6 k-points): 23 min on 16 vCPUs (AMD EPYC).", "Our DFT code, r²SCAN DFPT permittivity and Born charges with their ground state (44 atoms, 6 k-points): 3.0 min on 16 vCPUs (Intel Xeon).", "Our DFT code, r²SCAN DFPT permittivity and Born charges with their ground state (44 atoms, 18 k-points, further k-points of its own for the field's response): 64 s on 16 vCPUs (AMD EPYC).", "Together these used 93 vCPU-hours."]}}